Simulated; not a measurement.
{"formula": "Fe6Ge5", "space_group": "C2/m", "property": "dilute substitutional solute", "of": {"solute": "B", "on_the_site_of": "Ge"}, "method": {"name": "r²SCAN supercell, relaxed in a fixed cell and corrected for its strain", "program": "dft", "known_error": "In pure non-magnetic metals, plain r²SCAN missed 22 measured heats of solution by 0.13 eV on average and up to 0.5, 32 changes of volume by 0.6 Å³ and up to 3.8, with transition metals' the worst, and 18 bindings with a vacancy by 0.07 eV and up to 0.2, and all three heats at saturation were 0.3 to 0.7 eV too high; no compound was checked; no magnet was checked in this functional."}, "notes": ["An element's sites are numbered in the order in which the structure lists them.", "The remaining notes are on the crystal's structure and ground state.", "r²SCAN puts the magnetic metals Cr, Fe and Co too low in energy beside many of their compounds, so one that has been made can seem unstable, most of all where that element is among its competing phases.", "r²SCAN can give a metal moments that are too large, or that the real one lacks, and can choose the wrong order."], "caution": "Some of these results are doubtful; see the notes after them.", "values": {"replaces": "Ge", "site": ["Ge", "4i", 0.151, 0, 0.1108], "heat_of_solution_from_its_element_eV": 0.47, "chemical_potential_of_the_replaced_atom_for_that_heat_from_its_element_eV": 0.0, "heat_of_solution_at_saturation_eV": 1.0, "change_of_volume_Å3_per_solute_atom": -4.6, "solute_moment_μB": -0.2}, "structure": {"cell": {"a": 9.848, "b": 7.941, "c": 7.772, "beta": 107.58}, "sites": [["Fe", "4e", 0.25, 0.25, 0], ["Fe", "4g", 0, 0.2514, 0], ["Fe", "4i", 0.0634, 0, 0.7728], ["Fe", "4i", 0.387, 0, 0.52], ["Fe", "8j", 0.1988, 0.247, 0.3231], ["Ge", "4i", 0.1386, 0, 0.5018], ["Ge", "4i", 0.151, 0, 0.1108], ["Ge", "4i", 0.346, 0, 0.8849], ["Ge", "8j", 0.0603, 0.3024, 0.7123]], "relaxed_in": "r²SCAN", "starting_structure": "a calculated one from the Materials Project"}, "ground_state": {"method": "r²SCAN", "program": "dft", "energy_above_hull_meV_per_atom": 103, "magnetic_order": "ferromagnetic"}, "notes_on_the_results": {"notes": ["One atom of B took the place of one of Ge in a ferromagnetic supercell of 88 atoms that repeats every 10.5 Å, and the atoms were relaxed in the fixed cell. Each of four unlike sites was calculated.", "Its heat of solution on Ge2 is 0.47 eV, counted from α-rhombohedral B (space group R-3m). By these energies the host lies above a mixture of other phases, and so can't grow in equilibrium. The conditions that those would set stand in for its growth, with a chemical potential, counted from the element at 0 K, of 0.00 eV for Ge. The heat would be 0.64 eV on Ge1, 0.93 eV on Ge4 and 1.15 eV on Ge3. At saturation the heat on Ge2 is 1.00 eV, with chemical potentials, counted from the elements at 0 K, of −0.53 eV for B and 0.00 eV for Ge, in equilibrium with elemental Ge, solid Fe₃Ge from the Materials Project and solid Fe₂B from the Materials Project. The higher the heat at saturation, the less dissolves there. The other elements' sites weren't calculated, and may be cheaper. The host lies 103 meV per atom above its competing phases of other formulas, and is taken as level with them for the chemical potentials, which is a convention: setting them by the host and some of those phases could move a heat by many times that much.", "With the B on Ge2, relaxing moves the nearest atoms: 8 Fe by 0.06 to 0.54 Å inwards; 2 Ge by 0.02 Å outwards on average. The B ends 0.39 Å off the site, and as nearest neighbours has 8 Fe at 2.14 to 2.41 Å and 2 Ge at 2.63 to 3.02 Å. By the cell's stress and the host's bulk modulus, each atom of B would shrink the crystal by 4.6 Å³, or 35% of a mean atom's volume. The B has a moment of 0.19 μB, against the host's. It changes the crystal's net moment by +1.74 μB.", "On Ge1 the B would change the volume by +0.4 Å³, ends 1.27 Å off the site, has a moment of 0.16 μB against the host's, and has 5 Fe at 1.93 to 2.09 Å and 1 Ge at 2.14 Å. On Ge4 it would change the volume by −6.9 Å³, has a moment of 0.23 μB against the host's, and has 7 Fe at 2.11 to 2.45 Å. On Ge3 it would change the volume by −7.3 Å³, has a moment of 0.19 μB against the host's, and has 7 Fe at 2.11 to 2.61 Å and 1 Ge at 2.56 Å.", "No site between the atoms was calculated, and B usually prefers one in a metal. Each cell was relaxed again after the B had been pushed 0.3 Å off its place, so that no symmetry could hold it. That gained no more than 0.02 eV. A lower form may still have been missed. Zero-point motion and the entropy of vibrations are left out."]}, "run_times": {"this_property": ["Choice of a supercell: 2 s on 16 vCPUs (AMD EPYC).", "r²SCAN single point (22 atoms, 480 k-points, spin-polarised): 5.1 min on 16 vCPUs (AMD EPYC).", "r²SCAN single point, 6 runs (spin-polarised): from 4.2 min (22 atoms, 480 k-points) to 21 min (88 atoms, 120 k-points) on 16 vCPUs (AMD EPYC), summing to 66 min.", "r²SCAN relaxation in a fixed cell, 12 runs (88 atoms, 18 k-points, spin-polarised): from 4.2 min (5 steps) to 12 min (16 steps) on 16 vCPUs (AMD EPYC), summing to 83 min.", "Together these used 41 vCPU-hours.", "Its runs, timed or not, include those on the perfect crystal, but not any shared ones behind its elements' energies and its competing phases."]}}